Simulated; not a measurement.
{"formula": "Ti2Co2Zn", "space_group": "P4/mbm", "property": "Bader charges", "method": {"name": "r²SCAN, with Bader's analysis of the density", "program": "our DFT code", "known_error": "In our tests on over 100 crystals, our DFT code's and VASP's mean charges of an element differed by 0.01 e in the median, and by about 0.3 e at most, in perchlorates, where our DFT code's match a calculation with all the electrons."}, "notes": ["A Bader charge is not an oxidation state: in a salt it's usually smaller, and in an alloy it also counts how the atoms share the space.", "Our own script averages the atoms' charges, and gives any maximum of the density on a bond between two like atoms of a non-metal or metalloid to those atoms.", "Electrons between the atoms, as in an electride, count as an atom's unless the density has a maximum there.", "The remaining notes are on the crystal's structure and ground state.", "r²SCAN puts the magnetic metals Cr, Fe and Co too low in energy beside many of their compounds, so one that has been made can seem unstable, most of all where that element is among its competing phases.", "r²SCAN can give a metal moments that are too large, or that the real one lacks, and can choose the wrong order."], "structure": {"cell": {"a": 6.807, "c": 2.908}, "sites": [["Ti", "4g", 0.1623, 0.6623, 0], ["Co", "4h", 0.3635, 0.8635, 0.5], ["Zn", "2b", 0, 0, 0.5]], "relaxed_in": "r²SCAN", "starting_structure": "a calculated one from the Alexandria database"}, "values": {"mean_charges_e": {"Ti": 1.31, "Co": -1.2, "Zn": -0.22}, "mean_basin_volumes_Å3": {"Ti": 9.9, "Co": 16.0, "Zn": 15.6}}, "ground_state": {"method": "r²SCAN", "program": "our DFT code", "energy_above_hull_meV_per_atom": 143, "magnetic_order": "antiferromagnetic"}, "run_times": {"this_property": ["Our DFT code, r²SCAN single point with Bader charges (10 atoms, 600 k-points, spin-polarised): 75 s on 16 vCPUs (AMD EPYC)."]}}